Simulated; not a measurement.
{"material": "Rh₂Sn on Si(110)", "family": "metallic compounds on silicon and germanium", "design": {"semiconductor": "Si", "face": "(110)", "contact": "Rh2Sn"}, "name": "Rh₂Sn on Si(110)", "semiconductor": "Si", "semiconductor_face": "(110)", "contact": "Rh2Sn", "contact_structure": "relaxed from COD 1522864", "contact_space_group": "Pnma", "spin": "none, so any magnetic order is left out", "terminating_element": null, "segregated_element": null, "method": "Periodic cells of alternating semiconductor and contact, each with two interfaces and its own orientation of the contact, which takes the strain. The learned potential PET-MAD chose each cell's endings and arrangement. Our DFT code then relaxed all but the semiconductor's middle in r²SCAN (PAW, 480 eV). A barrier joins r²SCAN's Fermi level to the bulk's HSE06 band edges through the electrostatic potential in that middle, with spin–orbit coupling in the valence edge. It and the interface energy are means of the cell's two interfaces. The interface energy is against the bulk semiconductor and the strained contact, whose strain energy is the learned potential's, at the chemical potentials given, which are in the middle of any range that is left free, and against the pure element for any added atoms. That with no reservoir has each cell at the potentials that favour it least, of those that the two crystals allow. A relaxation has settled once its forces are under 0.12 eV/Å and the next step promises under 0.03 eV, or once they are under 0.35 eV/Å and two steps have gained under 0.03 eV.", "check_against_measurements": {"summary": "This method failed its comparison with measurements on such contacts. Against published barriers of 12 compound contacts on Si and Ge, half of them sputtered nitrides and most with one reading, it was 0.30 eV off (root mean square). The difference between two contacts was 0.36 eV off, which is worse than the 0.26 eV of predicting none, and had the right sign in only 7 of 18 pairs that differ by 0.2 eV or more. Three of the nitrides, including the worst miss, had an amorphous layer at the interface, which the calculation lacks, but it fails without them too. SiGe and interface energies are unchecked. So these values are this method's, and aren't known to be a real contact's.", "properties": {}}, "notes": ["every interface is clean and at 0 K; the search lets the outer 3 to 4 Å of each crystal mix, which for a reactive metal can take up most or all of the contact, as that may be only 11 Å thick", "the search is short and can miss the lowest arrangement, and the barriers have no image lowering or band bending", "the k-mesh is shifted to leave out the zone's centre, so states at a band's very edge aren't sampled; a negative barrier means that the Fermi level lies in the band, and its size is rough", "VASP supplied the band edges' small steps from the k-mesh to the true extrema, and the spin–orbit shift"], "caution": "Some of these results are doubtful; see the notes after them.", "electron_barrier_eV": 0.78, "hole_barrier_eV": 0.34, "hse06_band_gap_eV": 1.12, "interface_energy_J_per_m2": -0.83, "interface_energy_with_no_reservoir_J_per_m2": -0.48, "values_are": "means over the cells", "cells_without_a_result": 0, "barrier_standard_error_eV": 0.1, "barrier_standard_error_is": "from the 0.14 eV by which such a contact's cells usually scatter", "chemical_potentials_against_the_elements_eV": {"Si": 0.0, "Rh": -0.31, "Sn": -0.62}, "cells": [{"contact_face": "(010)", "contact_strains_percent": [-1.9, -4.4], "area_angstrom2": 41.8, "formula": "Rh26Si56Sn9", "electron_barrier_eV": 0.81, "hole_barrier_eV": 0.31, "interface_energy_J_per_m2": -0.86, "rough_electron_barriers_at_the_semiconductors_upper_and_lower_faces_from_the_field_in_its_middle_eV": [0.75, 0.87], "k_mesh": [6, 4, 1], "largest_force_eV_per_angstrom": 0.114, "relaxation_settled": true, "thickest_mixed_layer_angstrom": 3.9, "contact_atoms": 35, "contact_atoms_over_3.6_angstrom_from_the_semiconductors": 13, "structure_from_the_learned_potential": {"lattice_angstrom": [[0.0, 5.44, 0.0], [-7.693, 0.0, 0.0], [-2.531, -1.852, 38.798]], "species": ["Rh", "Rh", "Sn", "Sn", "Rh", "Rh", "Si", "Rh", "Sn", "Rh", "Rh", "Si", "Si", "Si", "Rh", "Rh", "Si", "Rh", "Si", "Si", "Si", "Si", "Si", "Si", "Si", "Si", "Si", "Si", "Si", "Si", "Si", "Si", "Si", "Si", "Si", "Si", "Si", "Si", "Si", "Si", "Si", "Si", "Si", "Si", "Si", "Si", "Si", "Si", "Si", "Si", "Si", "Si", "Si", "Si", "Si", "Si", "Si", "Si", "Si", "Si", "Si", "Si", "Si", "Si", "Si", "Rh", "Si", "Rh", "Rh", "Rh", "Si", "Si", "Si", "Rh", "Sn", "Rh", "Rh", "Sn", "Rh", "Rh", "Rh", "Sn", "Rh", "Sn", "Rh", "Sn", "Rh", "Rh", "Rh", "Rh", "Sn"], "cartesian_positions_angstrom": [[-4.862, 0.333, -15.689], [-2.713, 3.123, -15.451], [-5.263, 3.027, -15.572], [-2.302, 0.372, -15.44], [0.032, 1.706, -15.535], [-7.594, 4.44, -15.414], [-6.287, 0.606, -13.915], [-4.078, 1.489, -13.211], [-1.169, 3.125, -13.402], [-4.831, 4.285, -13.193], [-0.79, 0.497, -13.016], [-2.879, -0.243, -12.24], [-6.857, 4.661, -11.85], [-5.497, 2.607, -11.78], [-2.976, 3.102, -11.223], [-7.71, 2.588, -11.068], [-4.081, 1.124, -10.507], [-0.373, 5.322, -9.971], [-2.768, 4.788, -9.624], [-1.794, 1.757, -9.608], [-6.264, 1.343, -9.625], [-7.74, 4.205, -7.872], [-5.842, 2.756, -7.743], [-3.808, 4.022, -7.648], [-1.88, 2.72, -7.496], [-5.783, 1.4, -5.795], [-1.892, 1.291, -5.698], [-3.869, 0.018, -5.777], [0.032, -0.027, -5.811], [-3.846, 4.08, -3.846], [0.0, 4.08, -3.846], [-1.923, 2.72, -3.846], [-5.77, 2.72, -3.846], [-1.923, 1.36, -1.923], [-5.77, 1.36, -1.923], [0.0, 0.0, -1.923], [-3.846, 0.0, -1.923], [0.0, 4.08, 0.0], [-3.846, 4.08, 0.0], [-5.77, 2.72, 0.0], [-1.923, 2.72, 0.0], [-5.77, 1.36, 1.923], [-1.923, 1.36, 1.923], [-3.846, 0.0, 1.923], [0.0, 0.0, 1.923], [-3.846, 4.08, 3.846], [0.0, 4.08, 3.846], [-1.923, 2.72, 3.846], [-5.77, 2.72, 3.846], [-1.925, 1.362, 5.787], [-5.774, 1.364, 5.778], [-0.005, 0.001, 5.765], [-3.849, 0.003, 5.761], [-3.838, 4.071, 7.668], [-0.018, 4.076, 7.683], [-5.776, 2.728, 7.709], [-1.929, 2.702, 7.739], [-3.838, 5.415, 9.578], [-0.044, 0.042, 9.576], [-5.756, 1.308, 9.608], [-1.95, 1.4, 9.732], [-7.617, 4.048, 11.395], [-3.898, 4.06, 11.499], [-5.794, 2.592, 11.576], [-1.981, 2.703, 11.765], [-6.676, 0.438, 12.844], [-4.207, 0.223, 13.187], [-0.209, 3.408, 13.614], [-2.515, 1.759, 13.858], [-5.201, 2.456, 13.938], [-1.621, 5.142, 14.198], [-6.03, 4.53, 14.68], [-7.304, 1.397, 14.845], [-3.672, 4.652, 15.308], [-3.981, 1.776, 16.343], [-6.631, 2.97, 16.44], [-1.387, 1.016, 16.367], [-1.441, 3.826, 16.699], [-6.254, 0.241, 16.654], [0.038, 4.177, 18.851], [-4.996, 1.579, 18.784], [0.026, 1.423, 18.711], [-2.454, 2.564, 18.74], [-5.027, 4.22, 18.534], [-2.634, 5.325, 18.754], [-1.347, 3.869, 21.036], [-6.491, 2.588, 20.94], [-1.326, 1.128, 20.943], [-3.95, 3.76, 20.858], [-6.331, 5.326, 20.97], [-3.912, 1.088, 21.111]]}, "structure_relaxed_in_r2scan": {"lattice_angstrom": [[0.0, 5.44, 0.0], [-7.693, 0.0, 0.0], [-2.478, -1.81, 38.808]], "species": ["Rh", "Rh", "Sn", "Sn", "Rh", "Rh", "Si", "Rh", "Sn", "Rh", "Rh", "Si", "Si", "Si", "Rh", "Rh", "Si", "Rh", "Si", "Si", "Si", "Si", "Si", "Si", "Si", "Si", "Si", "Si", "Si", "Si", "Si", "Si", "Si", "Si", "Si", "Si", "Si", "Si", "Si", "Si", "Si", "Si", "Si", "Si", "Si", "Si", "Si", "Si", "Si", "Si", "Si", "Si", "Si", "Si", "Si", "Si", "Si", "Si", "Si", "Si", "Si", "Si", "Si", "Si", "Si", "Rh", "Si", "Rh", "Rh", "Rh", "Si", "Si", "Si", "Rh", "Sn", "Rh", "Rh", "Sn", "Rh", "Rh", "Rh", "Sn", "Rh", "Sn", "Rh", "Sn", "Rh", "Rh", "Rh", "Rh", "Sn"], "cartesian_positions_angstrom": [[-4.888, 0.332, -15.701], [-2.685, 3.18, -15.565], [-5.257, 3.014, -15.529], [-2.32, 0.394, -15.421], [0.019, 1.693, -15.515], [-7.574, 4.418, -15.412], [-6.316, 0.553, -13.908], [-4.126, 1.48, -13.201], [-1.185, 3.139, -13.426], [-4.842, 4.27, -13.174], [-0.815, 0.514, -13.017], [-2.908, -0.226, -12.185], [-6.858, 4.671, -11.821], [-5.499, 2.615, -11.726], [-2.907, 3.077, -11.244], [-7.725, 2.598, -11.084], [-4.074, 1.168, -10.48], [-0.405, 5.319, -9.994], [-2.784, 4.801, -9.631], [-1.786, 1.773, -9.572], [-6.271, 1.316, -9.648], [-7.727, 4.194, -7.882], [-5.831, 2.736, -7.765], [-3.817, 4.017, -7.653], [-1.868, 2.736, -7.477], [-5.782, 1.402, -5.797], [-1.889, 1.285, -5.691], [-3.87, 0.013, -5.78], [0.041, -0.034, -5.822], [-3.846, 4.08, -3.846], [0.0, 4.08, -3.846], [-1.923, 2.72, -3.846], [-5.77, 2.72, -3.846], [-1.923, 1.36, -1.923], [-5.77, 1.36, -1.923], [0.0, 0.0, -1.923], [-3.846, 0.0, -1.923], [0.0, 4.08, 0.0], [-3.846, 4.08, 0.0], [-5.77, 2.72, 0.0], [-1.923, 2.72, 0.0], [-5.77, 1.36, 1.923], [-1.923, 1.36, 1.923], [-3.846, 0.0, 1.923], [0.0, 0.0, 1.923], [-3.846, 4.08, 3.846], [0.0, 4.08, 3.846], [-1.923, 2.72, 3.846], [-5.77, 2.72, 3.846], [-1.926, 1.364, 5.787], [-5.781, 1.368, 5.786], [-0.009, 0.001, 5.77], [-3.854, 0.008, 5.754], [-3.849, 4.073, 7.651], [-0.028, 4.083, 7.698], [-5.786, 2.735, 7.718], [-1.94, 2.706, 7.734], [-3.862, 5.425, 9.548], [-0.05, 0.057, 9.597], [-5.763, 1.339, 9.635], [-1.974, 1.405, 9.722], [-7.636, 4.007, 11.391], [-3.898, 4.095, 11.47], [-5.777, 2.621, 11.626], [-2.001, 2.713, 11.731], [-6.702, 0.486, 12.834], [-4.211, 0.259, 13.156], [-0.195, 3.42, 13.633], [-2.461, 1.729, 13.83], [-5.161, 2.441, 14.008], [-1.598, 5.13, 14.205], [-6.026, 4.545, 14.661], [-7.296, 1.412, 14.863], [-3.673, 4.71, 15.287], [-3.962, 1.774, 16.397], [-6.613, 2.993, 16.445], [-1.395, 0.986, 16.355], [-1.443, 3.807, 16.693], [-6.238, 0.252, 16.662], [0.019, 4.209, 18.854], [-5.021, 1.609, 18.84], [0.018, 1.438, 18.685], [-2.413, 2.544, 18.744], [-5.044, 4.242, 18.554], [-2.683, 5.31, 18.738], [-1.362, 3.835, 21.037], [-6.536, 2.605, 20.921], [-1.221, 1.078, 20.97], [-3.978, 3.644, 20.863], [-6.277, 5.327, 20.992], [-3.813, 0.982, 21.059]]}}, {"contact_face": "(100)", "contact_strains_percent": [3.8, -1.2], "area_angstrom2": 104.6, "formula": "Rh71Si141Sn31", "electron_barrier_eV": 0.76, "hole_barrier_eV": 0.36, "interface_energy_J_per_m2": -0.79, "rough_electron_barriers_at_the_semiconductors_upper_and_lower_faces_from_the_field_in_its_middle_eV": [0.83, 0.69], "k_mesh": [4, 2, 1], "largest_force_eV_per_angstrom": 0.038, "relaxation_settled": true, "thickest_mixed_layer_angstrom": 5.2, "contact_atoms": 102, "contact_atoms_over_3.6_angstrom_from_the_semiconductors": 52, "structure_from_the_learned_potential": {"lattice_angstrom": [[-7.693, 5.44, 0.0], [-3.846, -10.879, 0.0], [1.635, -7.104, 41.812]], "species": ["Rh", "Rh", "Sn", "Rh", "Rh", "Si", "Sn", "Sn", "Sn", "Sn", "Sn", "Rh", "Rh", "Rh", "Si", "Si", "Si", "Rh", "Rh", "Rh", "Si", "Si", "Rh", "Rh", "Si", "Rh", "Rh", "Si", "Si", "Si", "Si", "Rh", "Si", "Si", "Si", "Rh", "Rh", "Rh", "Si", "Si", "Rh", "Rh", "Si", "Si", "Si", "Si", "Si", "Si", "Si", "Si", "Si", "Si", "Si", "Si", "Si", "Si", "Si", "Si", "Si", "Si", "Si", "Si", "Si", "Si", "Si", "Si", "Si", "Si", "Si", "Si", "Si", "Si", "Si", "Si", "Si", "Si", "Si", "Si", "Si", "Si", "Si", "Si", "Si", "Si", "Si", "Si", "Si", "Si", "Si", "Si", "Si", "Si", "Si", "Si", "Si", "Si", "Si", "Si", "Si", "Si", "Si", "Si", "Si", "Si", "Si", "Si", "Si", "Si", "Si", "Si", "Si", "Si", "Si", "Si", "Si", "Si", "Si", "Si", "Si", "Si", "Si", "Si", "Si", "Si", "Si", "Si", "Si", "Si", "Si", "Si", "Si", "Si", "Si", "Si", "Si", "Si", "Si", "Si", "Si", "Si", "Si", "Si", "Si", "Si", "Si", "Si", "Si", "Si", "Si", "Si", "Si", "Si", "Si", "Si", "Si", "Si", "Rh", "Si", "Rh", "Rh", "Si", "Si", "Si", "Si", "Si", "Si", "Rh", "Sn", "Si", "Si", "Rh", "Si", "Rh", "Rh", "Rh", "Rh", "Rh", "Rh", "Si", "Rh", "Sn", "Sn", "Sn", "Rh", "Sn", "Rh", "Sn", "Sn", "Rh", "Rh", "Rh", "Rh", "Rh", "Rh", "Rh", "Rh", "Rh", "Rh", "Sn", "Sn", "Sn", "Sn", "Sn", "Sn", "Rh", "Rh", "Rh", "Rh", "Rh", "Rh", "Rh", "Rh", "Rh", "Rh", "Rh", "Rh", "Sn", "Sn", "Sn", "Sn", "Sn", "Sn", "Rh", "Rh", "Rh", "Rh", "Rh", "Rh", "Rh", "Rh", "Rh", "Rh", "Rh", "Rh", "Sn", "Sn", "Sn", "Sn", "Sn", "Sn", "Rh", "Rh", "Rh"], "cartesian_positions_angstrom": [[-6.388, 3.676, -17.673], [-2.382, -3.806, -17.62], [-6.369, -5.289, -17.614], [-6.606, -0.658, -16.952], [-2.873, -7.765, -16.866], [-3.572, -5.508, -16.63], [-7.749, 1.766, -16.338], [-8.105, -7.528, -16.228], [-11.042, -5.145, -16.112], [-3.627, -2.124, -16.036], [-8.109, -2.882, -16.016], [-4.029, 0.642, -15.832], [-5.525, -6.94, -15.743], [-9.09, -0.325, -15.044], [-5.927, -0.22, -14.79], [-6.042, -9.102, -14.761], [-3.453, -7.085, -14.63], [-6.417, 3.499, -14.624], [-4.035, -4.717, -14.468], [-5.908, -2.576, -14.573], [-0.915, -1.954, -13.927], [-4.724, 1.784, -13.741], [-7.517, -6.604, -13.628], [-4.222, -10.358, -13.63], [-7.383, -4.235, -13.526], [-9.624, -3.098, -13.518], [-3.251, -2.248, -13.497], [-7.806, -1.489, -13.465], [-5.25, -6.149, -13.1], [-9.584, -5.523, -13.214], [-2.03, -4.321, -13.214], [-7.174, 0.98, -13.135], [-2.249, -0.364, -12.541], [-4.196, -8.216, -12.427], [-5.445, -2.584, -12.287], [-6.494, -8.929, -12.224], [-4.697, -0.174, -11.968], [-1.224, -2.643, -11.61], [-7.39, 4.68, -11.549], [-8.126, -7.237, -11.472], [-7.676, -2.949, -11.45], [-3.855, -4.155, -11.376], [-6.393, 2.392, -11.358], [-6.926, -0.645, -11.344], [-10.024, -2.335, -11.097], [-3.364, -1.897, -10.89], [-5.903, -3.998, -10.062], [-3.226, -5.917, -9.917], [-7.702, -5.544, -9.776], [-5.864, -9.391, -9.851], [-1.815, -3.99, -9.671], [-9.509, -4.01, -9.52], [-3.85, -10.626, -9.509], [-3.871, 0.061, -9.546], [-5.838, 1.367, -9.335], [-7.711, 0.022, -9.298], [-5.769, -2.839, -7.861], [-5.788, -8.122, -7.823], [-3.815, -6.812, -7.795], [-7.664, -6.712, -7.699], [-7.74, 4.145, -7.705], [-1.946, -2.722, -7.692], [-3.893, -1.408, -7.699], [-9.595, -2.742, -7.575], [-5.765, 2.862, -7.58], [-7.657, -1.468, -7.559], [-5.738, -4.073, -5.821], [-5.759, 1.382, -5.751], [-1.913, -4.088, -5.774], [-5.787, -9.478, -5.834], [-9.628, -4.124, -5.711], [-3.856, -0.003, -5.786], [-7.666, -5.415, -5.752], [-0.041, 0.012, -5.755], [-3.834, -5.458, -5.823], [-7.666, 0.006, -5.739], [-3.846, -1.36, -3.846], [-7.693, -6.8, -3.846], [-7.693, 4.08, -3.846], [-3.846, -6.8, -3.846], [-7.693, -1.36, -3.846], [-5.77, -8.159, -3.846], [-5.77, -2.72, -3.846], [-9.616, -2.72, -3.846], [-1.923, -2.72, -3.846], [-5.77, 2.72, -3.846], [-5.77, -9.519, -1.923], [-5.77, -4.08, -1.923], [-9.616, -4.08, -1.923], [-1.923, -4.08, -1.923], [-5.77, 1.36, -1.923], [-3.846, -5.44, -1.923], [-3.846, 0.0, -1.923], [-7.693, 0.0, -1.923], [0.0, 0.0, -1.923], [-7.693, -5.44, -1.923], [-3.846, -6.8, 0.0], [-3.846, -1.36, 0.0], [-7.693, -1.36, 0.0], [-7.693, 4.08, 0.0], [-7.693, -6.8, 0.0], [-1.923, -2.72, 0.0], [-5.77, -8.159, 0.0], [-5.77, 2.72, 0.0], [-9.616, -2.72, 0.0], [-5.77, -2.72, 0.0], [-1.923, -4.08, 1.923], [-5.77, -9.519, 1.923], [-5.77, 1.36, 1.923], [-9.616, -4.08, 1.923], [-5.77, -4.08, 1.923], [0.0, 0.0, 1.923], [-3.846, -5.44, 1.923], [-7.693, -5.44, 1.923], [-7.693, 0.0, 1.923], [-3.846, 0.0, 1.923], [-7.693, 4.08, 3.846], [-3.846, -6.8, 3.846], [-7.693, -6.8, 3.846], [-7.693, -1.36, 3.846], [-3.846, -1.36, 3.846], [-9.616, -2.72, 3.846], [-1.923, -2.72, 3.846], [-5.77, -2.72, 3.846], [-5.77, 2.72, 3.846], [-5.77, -8.159, 3.846], [-9.628, -4.128, 5.698], [-1.922, -4.073, 5.778], [-5.77, -4.058, 5.766], [-5.765, 1.359, 5.801], [-5.784, -9.51, 5.838], [-7.686, 0.009, 5.771], [-0.023, -0.01, 5.768], [-3.854, -0.021, 5.861], [-7.676, -5.424, 5.709], [-3.86, -5.416, 5.747], [-7.67, -6.778, 7.6], [-9.632, -2.699, 7.521], [-1.93, -2.708, 7.702], [-7.698, 4.088, 7.705], [-3.86, -6.801, 7.639], [-7.715, -1.38, 7.663], [-5.783, -2.77, 7.737], [-5.755, 2.757, 7.711], [-5.759, -8.163, 7.815], [-3.867, -1.387, 7.842], [-7.774, -5.376, 9.46], [-9.646, -3.89, 9.504], [-11.486, -5.369, 9.567], [-3.79, -5.523, 9.607], [-2.037, -4.001, 9.65], [-5.777, -4.145, 9.688], [-8.143, -0.322, 9.725], [-5.604, 1.804, 9.863], [-5.568, -9.291, 9.967], [-3.961, -0.833, 10.195], [-9.92, -1.933, 10.882], [-8.201, -7.122, 10.938], [-6.137, -0.155, 11.003], [-3.684, 1.328, 11.278], [-2.82, -2.609, 11.485], [-5.709, -2.604, 11.534], [-7.065, 4.623, 11.656], [-4.215, -8.447, 11.758], [-7.867, -1.495, 11.878], [-9.4, -3.721, 12.302], [-6.119, 2.496, 12.125], [-3.645, -5.665, 12.441], [-2.224, -0.016, 12.577], [-7.875, 1.074, 12.542], [-8.675, -5.853, 12.881], [-6.918, -7.732, 12.817], [-1.041, -2.004, 12.954], [-4.364, -3.335, 13.217], [-3.763, -10.166, 13.356], [-7.444, -3.156, 13.472], [-4.896, -7.547, 13.808], [-8.991, -0.597, 13.658], [-4.736, 1.313, 13.882], [-3.583, -0.82, 14.336], [-6.22, -5.232, 14.525], [-6.396, 3.987, 14.671], [-2.148, -3.555, 14.812], [-7.075, 1.434, 14.748], [-6.292, -1.123, 14.943], [-7.601, -7.599, 15.044], [-9.99, -2.678, 15.116], [-1.999, 1.101, 15.233], [-3.638, -5.607, 15.336], [-1.016, -1.314, 15.92], [-4.921, -3.126, 15.943], [-8.715, -4.897, 15.797], [-8.549, -0.665, 16.388], [-4.564, -7.97, 16.533], [-4.644, 0.953, 16.293], [-2.175, -3.636, 17.379], [-5.986, -5.528, 17.156], [-5.907, 3.517, 17.186], [-3.449, -1.318, 17.232], [-7.283, -3.19, 17.296], [-11.021, -5.001, 17.345], [-7.271, 1.389, 17.681], [-3.435, -5.826, 17.957], [-7.226, -7.738, 17.793], [-6.015, -0.99, 17.836], [-9.794, -2.753, 17.939], [-2.075, 0.79, 17.943], [-0.757, -1.663, 18.727], [-4.718, -3.433, 18.718], [-8.492, -5.286, 18.675], [-8.707, -0.353, 19.169], [-4.868, -7.68, 19.2], [-4.949, 1.402, 19.106], [-3.601, -1.098, 19.893], [-7.446, -2.918, 19.951], [-11.242, -4.719, 19.956], [-2.279, -3.432, 20.122], [-6.121, -5.283, 19.999], [-6.101, 3.762, 20.049], [-6.182, -0.706, 20.474], [-9.974, -2.524, 20.577], [-2.296, 1.065, 20.56], [-7.432, 1.662, 20.831], [-3.581, -5.6, 20.748], [-7.39, -7.46, 20.61], [-1.037, -1.287, 21.467], [-4.954, -3.162, 21.424], [-8.656, -5.016, 21.429], [-8.588, -0.687, 21.92], [-4.667, -7.982, 21.918], [-4.711, 1.135, 21.886], [-2.12, -3.628, 22.812], [-5.968, -5.592, 22.662], [-6.166, 3.467, 22.82], [-3.534, -1.296, 22.636], [-7.308, -3.202, 22.849], [-10.965, -4.837, 22.667], [-7.35, 1.133, 23.499], [-3.425, -5.887, 23.422], [-7.276, -7.816, 23.26], [-6.011, -1.009, 23.218], [-9.813, -2.701, 23.467], [-1.992, 0.729, 23.318]]}, "structure_relaxed_in_r2scan": {"lattice_angstrom": [[-7.693, 5.44, 0.0], [-3.846, -10.879, 0.0], [1.641, -7.152, 41.803]], "species": ["Rh", "Rh", "Sn", "Rh", "Rh", "Si", "Sn", "Sn", "Sn", "Sn", "Sn", "Rh", "Rh", "Rh", "Si", "Si", "Si", "Rh", "Rh", "Rh", "Si", "Si", "Rh", "Rh", "Si", "Rh", "Rh", "Si", "Si", "Si", "Si", "Rh", "Si", "Si", "Si", "Rh", "Rh", "Rh", "Si", "Si", "Rh", "Rh", "Si", "Si", "Si", "Si", "Si", "Si", "Si", "Si", "Si", "Si", "Si", "Si", "Si", "Si", "Si", "Si", "Si", "Si", "Si", "Si", "Si", "Si", "Si", "Si", "Si", "Si", "Si", "Si", "Si", "Si", "Si", "Si", "Si", "Si", "Si", "Si", "Si", "Si", "Si", "Si", "Si", "Si", "Si", "Si", "Si", "Si", "Si", "Si", "Si", "Si", "Si", "Si", "Si", "Si", "Si", "Si", "Si", "Si", "Si", "Si", "Si", "Si", "Si", "Si", "Si", "Si", "Si", "Si", "Si", "Si", "Si", "Si", "Si", "Si", "Si", "Si", "Si", "Si", "Si", "Si", "Si", "Si", "Si", "Si", "Si", "Si", "Si", "Si", "Si", "Si", "Si", "Si", "Si", "Si", "Si", "Si", "Si", "Si", "Si", "Si", "Si", "Si", "Si", "Si", "Si", "Si", "Si", "Si", "Si", "Si", "Si", "Si", "Si", "Si", "Rh", "Si", "Rh", "Rh", "Si", "Si", "Si", "Si", "Si", "Si", "Rh", "Sn", "Si", "Si", "Rh", "Si", "Rh", "Rh", "Rh", "Rh", "Rh", "Rh", "Si", "Rh", "Sn", "Sn", "Sn", "Rh", "Sn", "Rh", "Sn", "Sn", "Rh", "Rh", "Rh", "Rh", "Rh", "Rh", "Rh", "Rh", "Rh", "Rh", "Sn", "Sn", "Sn", "Sn", "Sn", "Sn", "Rh", "Rh", "Rh", "Rh", "Rh", "Rh", "Rh", "Rh", "Rh", "Rh", "Rh", "Rh", "Sn", "Sn", "Sn", "Sn", "Sn", "Sn", "Rh", "Rh", "Rh", "Rh", "Rh", "Rh", "Rh", "Rh", "Rh", "Rh", "Rh", "Rh", "Sn", "Sn", "Sn", "Sn", "Sn", "Sn", "Rh", "Rh", "Rh"], "cartesian_positions_angstrom": [[-6.308, 3.7, -17.662], [-2.291, -3.826, -17.595], [-6.354, -5.298, -17.657], [-6.607, -0.612, -16.935], [-2.865, -7.727, -16.843], [-3.576, -5.476, -16.626], [-7.676, 1.823, -16.348], [-8.051, -7.506, -16.212], [-10.971, -5.125, -16.085], [-3.572, -2.17, -16.024], [-8.092, -2.791, -16.021], [-3.991, 0.649, -15.838], [-5.503, -6.922, -15.776], [-9.088, -0.277, -15.108], [-5.891, -0.188, -14.778], [-6.03, -9.065, -14.744], [-3.481, -7.072, -14.591], [-6.355, 3.535, -14.594], [-4.026, -4.723, -14.443], [-5.886, -2.554, -14.548], [-0.856, -1.986, -13.893], [-4.68, 1.813, -13.743], [-7.43, -6.573, -13.571], [-4.23, -10.362, -13.631], [-7.352, -4.21, -13.574], [-9.583, -3.1, -13.577], [-3.224, -2.267, -13.476], [-7.819, -1.438, -13.489], [-5.179, -6.06, -12.93], [-9.552, -5.518, -13.153], [-1.995, -4.296, -13.24], [-7.166, 0.982, -13.139], [-2.24, -0.373, -12.504], [-4.166, -8.227, -12.455], [-5.418, -2.562, -12.271], [-6.452, -8.925, -12.229], [-4.692, -0.171, -11.96], [-1.199, -2.598, -11.577], [-7.36, 4.72, -11.541], [-8.087, -7.272, -11.442], [-7.668, -2.942, -11.496], [-3.919, -4.235, -11.387], [-6.358, 2.424, -11.35], [-6.926, -0.644, -11.34], [-10.022, -2.398, -11.083], [-3.367, -1.928, -10.906], [-5.942, -3.994, -10.06], [-3.22, -5.95, -9.917], [-7.724, -5.57, -9.746], [-5.898, -9.4, -9.843], [-1.879, -4.003, -9.675], [-9.559, -4.053, -9.484], [-3.904, -10.648, -9.489], [-3.891, 0.057, -9.55], [-5.839, 1.359, -9.344], [-7.739, 0.05, -9.308], [-5.801, -2.841, -7.86], [-5.802, -8.139, -7.815], [-3.833, -6.829, -7.787], [-7.669, -6.722, -7.678], [-7.768, 4.116, -7.707], [-1.983, -2.744, -7.694], [-3.922, -1.416, -7.698], [-9.605, -2.75, -7.563], [-5.776, 2.855, -7.588], [-7.686, -1.455, -7.574], [-5.751, -4.075, -5.818], [-5.769, 1.381, -5.754], [-1.931, -4.095, -5.771], [-5.792, -9.488, -5.831], [-9.637, -4.13, -5.706], [-3.863, -0.003, -5.786], [-7.673, -5.415, -5.742], [-0.049, -0.002, -5.764], [-3.848, -5.464, -5.823], [-7.677, 0.007, -5.743], [-3.846, -1.36, -3.846], [-7.693, -6.8, -3.846], [-7.693, 4.08, -3.846], [-3.846, -6.8, -3.846], [-7.693, -1.36, -3.846], [-5.77, -8.159, -3.846], [-5.77, -2.72, -3.846], [-9.616, -2.72, -3.846], [-1.923, -2.72, -3.846], [-5.77, 2.72, -3.846], [-5.77, -9.519, -1.923], [-5.77, -4.08, -1.923], [-9.616, -4.08, -1.923], [-1.923, -4.08, -1.923], [-5.77, 1.36, -1.923], [-3.846, -5.44, -1.923], [-3.846, 0.0, -1.923], [-7.693, 0.0, -1.923], [0.0, 0.0, -1.923], [-7.693, -5.44, -1.923], [-3.846, -6.8, 0.0], [-3.846, -1.36, 0.0], [-7.693, -1.36, 0.0], [-7.693, 4.08, 0.0], [-7.693, -6.8, 0.0], [-1.923, -2.72, 0.0], [-5.77, -8.159, 0.0], [-5.77, 2.72, 0.0], [-9.616, -2.72, 0.0], [-5.77, -2.72, 0.0], [-1.923, -4.08, 1.923], [-5.77, -9.519, 1.923], [-5.77, 1.36, 1.923], [-9.616, -4.08, 1.923], [-5.77, -4.08, 1.923], [0.0, 0.0, 1.923], [-3.846, -5.44, 1.923], [-7.693, -5.44, 1.923], [-7.693, 0.0, 1.923], [-3.846, 0.0, 1.923], [-7.693, 4.08, 3.846], [-3.846, -6.8, 3.846], [-7.693, -6.8, 3.846], [-7.693, -1.36, 3.846], [-3.846, -1.36, 3.846], [-9.616, -2.72, 3.846], [-1.923, -2.72, 3.846], [-5.77, -2.72, 3.846], [-5.77, 2.72, 3.846], [-5.77, -8.159, 3.846], [-9.622, -4.116, 5.707], [-1.918, -4.08, 5.774], [-5.762, -4.061, 5.761], [-5.755, 1.355, 5.796], [-5.776, -9.513, 5.831], [-7.678, 0.014, 5.764], [-0.014, -0.006, 5.767], [-3.843, -0.022, 5.851], [-7.671, -5.423, 5.709], [-3.856, -5.424, 5.755], [-7.665, -6.784, 7.594], [-9.612, -2.681, 7.537], [-1.908, -2.726, 7.7], [-7.69, 4.087, 7.695], [-3.854, -6.798, 7.656], [-7.682, -1.363, 7.656], [-5.773, -2.763, 7.722], [-5.756, 2.753, 7.708], [-5.751, -8.172, 7.806], [-3.838, -1.391, 7.825], [-7.787, -5.373, 9.444], [-9.662, -3.909, 9.484], [-11.497, -5.387, 9.563], [-3.813, -5.486, 9.601], [-2.01, -4.023, 9.65], [-5.796, -4.138, 9.657], [-8.097, -0.345, 9.737], [-5.6, 1.858, 9.884], [-5.572, -9.289, 9.956], [-3.931, -0.826, 10.169], [-9.894, -1.966, 10.887], [-8.262, -7.152, 10.903], [-6.087, -0.151, 11.054], [-3.688, 1.33, 11.276], [-2.79, -2.609, 11.456], [-5.714, -2.63, 11.511], [-7.072, 4.597, 11.653], [-4.22, -8.429, 11.748], [-7.858, -1.48, 11.866], [-9.427, -3.762, 12.261], [-6.154, 2.443, 12.211], [-3.652, -5.656, 12.407], [-2.212, 0.036, 12.593], [-7.984, 1.134, 12.562], [-8.747, -5.902, 12.855], [-6.944, -7.724, 12.811], [-1.06, -1.958, 12.961], [-4.356, -3.309, 13.197], [-3.779, -10.155, 13.369], [-7.481, -3.188, 13.431], [-4.914, -7.527, 13.782], [-8.993, -0.592, 13.644], [-4.782, 1.349, 13.951], [-3.618, -0.775, 14.304], [-6.208, -5.221, 14.507], [-6.435, 3.963, 14.681], [-2.176, -3.524, 14.791], [-7.13, 1.381, 14.804], [-6.297, -1.142, 14.91], [-7.617, -7.568, 15.064], [-9.994, -2.684, 15.09], [-2.021, 1.136, 15.237], [-3.642, -5.59, 15.345], [-1.061, -1.255, 15.927], [-4.94, -3.114, 15.953], [-8.725, -4.916, 15.803], [-8.506, -0.724, 16.384], [-4.55, -7.949, 16.526], [-4.64, 0.952, 16.305], [-2.142, -3.645, 17.353], [-5.991, -5.533, 17.159], [-5.927, 3.536, 17.193], [-3.451, -1.322, 17.221], [-7.286, -3.188, 17.278], [-11.032, -4.978, 17.32], [-7.256, 1.372, 17.664], [-3.432, -5.821, 17.94], [-7.25, -7.735, 17.802], [-6.009, -0.998, 17.888], [-9.795, -2.751, 17.952], [-2.076, 0.804, 17.949], [-0.748, -1.656, 18.696], [-4.701, -3.46, 18.715], [-8.502, -5.262, 18.684], [-8.717, -0.344, 19.142], [-4.903, -7.649, 19.196], [-4.988, 1.436, 19.133], [-3.619, -1.08, 19.874], [-7.449, -2.897, 19.923], [-11.233, -4.69, 19.938], [-2.281, -3.416, 20.066], [-6.149, -5.27, 19.979], [-6.134, 3.789, 20.034], [-6.189, -0.694, 20.512], [-9.964, -2.508, 20.589], [-2.297, 1.089, 20.559], [-7.449, 1.672, 20.843], [-3.598, -5.593, 20.714], [-7.441, -7.438, 20.635], [-1.048, -1.259, 21.436], [-4.975, -3.156, 21.424], [-8.67, -4.957, 21.457], [-8.555, -0.718, 21.906], [-4.635, -8.003, 21.904], [-4.659, 1.095, 21.889], [-2.085, -3.646, 22.716], [-5.93, -5.597, 22.603], [-6.126, 3.48, 22.791], [-3.508, -1.315, 22.607], [-7.287, -3.204, 22.907], [-10.977, -4.838, 22.662], [-7.315, 1.11, 23.47], [-3.383, -5.894, 23.391], [-7.229, -7.836, 23.255], [-5.964, -1.031, 23.247], [-9.806, -2.735, 23.51], [-1.971, 0.691, 23.325]]}}], "notes_on_the_results": {"notes": ["in all of its cells the two crystals have mixed, so the interface isn't abrupt: the barrier there is that of the mixed layer found, and not of the contact's own crystal and face, and the interface energy includes the heat of that reaction, as far as this thin cell and short search let it go", "the search could add or remove atoms at the chemical potentials given, as if from a reservoir, and the interface energy includes what that gained; had the two crystals been their only source, with pure elements left over, the same cells would give −0.48 J/m², or less if those elements reacted in turn"]}, "run_times": ["structure search with the learned potential PET-MAD, 2 runs (91 to 243 atoms): 490 to 836 s each on 16 vCPUs (AMD EPYC).", "r²SCAN relaxation in our DFT code, 2 runs (91 to 243 atoms): 105 to 467 s each on 16 vCPUs (AMD EPYC).", "r²SCAN single point in our DFT code (91 atoms): 755 s on 16 vCPUs (AMD EPYC).", "r²SCAN single point in our DFT code (243 atoms): 239 s on 60 vCPUs (AMD EPYC)."]}